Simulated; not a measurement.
{"material": "amorphous Sb₃₈S₆₂", "nominal_atomic_percent": {"S": 62.0, "Sb": 38.0}, "how_its_cells_were_made": "A learned potential (a NEP) made 4 melts of about 100 atoms. Molecular dynamics on the forces of r²SCAN+rVV10, by our DFT code at Γ and a low cutoff, cooled them from 1200 to 300 K at 14 K/ps, under 0.3 GPa. The same functional and build, without spin, then relaxed each glass's atoms and volume at 0 K. The load was chosen to bring six trial glasses near their measured densities when a learned potential cooled them. So fast a quench leaves more disorder than a real glass has, and keeps some of its melt's bonds. The composition may really crystallise or unmix.", "cell": "Number 1 of 4. One cell's values scatter about the glass's.", "atoms_in_the_cell": {"S": 62, "Sb": 38}, "structure": {"method": "A quench on DFT's forces, last relaxed in r²SCAN+rVV10 by our DFT code.", "cubic_cell_side_angstrom": 14.352, "positions_angstrom": {"S": [[7.03, 8.73, 0.39], [11.31, 2.01, 3.0], [9.58, 11.67, 5.9], [4.7, 0.66, 7.79], [3.55, 7.47, 5.49], [2.74, 1.66, 12.99], [9.13, 7.78, 6.52], [7.96, 10.9, 10.82], [12.74, 9.5, 3.02], [10.85, 2.5, 8.82], [3.65, 1.58, 3.93], [0.31, 14.11, 5.03], [8.81, 0.26, 10.86], [4.04, 13.79, 1.47], [0.06, 5.8, 9.35], [4.22, 7.93, 11.84], [12.84, 2.32, 9.33], [4.92, 3.81, 6.31], [13.1, 12.26, 11.56], [11.49, 11.29, 0.05], [8.14, 4.46, 7.14], [13.62, 7.14, 5.77], [6.75, 10.13, 7.7], [3.83, 10.32, 0.39], [12.88, 1.08, 10.97], [0.51, 13.51, 13.7], [1.68, 10.6, 11.07], [11.34, 11.51, 10.87], [6.82, 12.37, 0.0], [8.33, 7.67, 9.64], [11.4, 0.36, 6.05], [5.51, 5.97, 8.78], [5.09, 4.32, 11.69], [1.06, 11.92, 2.44], [6.31, 1.45, 13.66], [1.62, 8.48, 2.57], [10.73, 0.51, 13.94], [9.04, 4.36, 3.46], [13.24, 2.85, 14.35], [3.67, 6.49, 0.59], [2.27, 3.02, 9.55], [7.67, 5.07, 0.1], [12.61, 5.4, 2.89], [11.42, 12.97, 3.13], [5.51, 5.05, 3.15], [8.27, 0.9, 7.32], [1.36, 10.51, 5.83], [13.82, 3.71, 5.99], [1.8, 5.14, 12.64], [0.58, 8.89, 11.42], [2.29, 13.83, 10.34], [2.82, 8.33, 8.6], [11.69, 8.3, 9.85], [10.16, 7.81, 4.73], [9.89, 7.95, 13.25], [13.13, 6.67, 12.89], [6.17, 12.91, 5.55], [8.55, 4.6, 10.55], [13.74, 13.1, 8.24], [2.34, 2.3, 5.33], [2.13, 5.0, 3.54], [4.39, 10.62, 3.87]], "Sb": [[7.59, 7.08, 12.97], [13.88, 11.22, 13.72], [1.39, 6.22, 1.59], [11.06, 6.64, 11.59], [7.31, 10.74, 5.39], [5.83, 2.86, 4.28], [11.52, 2.41, 12.6], [1.59, 14.12, 1.47], [4.52, 3.13, 13.84], [14.06, 8.23, 9.18], [3.01, 13.23, 8.05], [4.02, 8.31, 3.13], [5.85, 10.34, 13.33], [12.88, 12.7, 5.99], [3.87, 9.78, 10.25], [10.85, 4.06, 1.77], [2.46, 12.22, 4.43], [4.91, 13.78, 13.55], [7.62, 6.03, 2.36], [9.01, 9.86, 8.77], [14.0, 4.78, 11.6], [3.59, 9.64, 6.59], [6.65, 13.49, 7.9], [6.13, 5.95, 6.4], [10.15, 0.1, 8.77], [6.72, 3.8, 9.21], [0.82, 0.61, 7.33], [10.75, 10.73, 2.3], [2.64, 8.41, 13.73], [12.54, 0.75, 1.24], [3.06, 5.23, 10.48], [0.5, 3.19, 3.85], [9.38, 12.51, 12.08], [9.68, 5.92, 8.52], [3.74, 1.45, 10.69], [12.05, 5.31, 5.29], [9.6, 13.83, 4.66], [12.18, 9.09, 5.39]]}}, "density": {"method": "The volume that r²SCAN+rVV10 gave in our DFT code, after its own quench.", "known_error": "It wasn't checked against measurements of glasses with Sb or Te.", "g_per_cm3": 3.72}, "thermal_conductivity": {"method": "Calculated by the harmonic theory of Allen and Feldman, in r²SCAN+rVV10 without spin, by our plane-wave PAW DFT code. That relaxed the cell's atoms again at its volume, to 0.003 eV/Å, and found its force constants by perturbation theory, at 300 eV and Γ. They were interpolated to 4×4×4 wavevectors, with the long-ranged forces of the Born charges. A mode's diffusivity sums its couplings to the others by the heat flux, and we gave that sum's delta function a Gaussian's standard deviation of 0.46 meV, which is four spacings of the lower half of the modes. The modes have Bose–Einstein statistics, and the structure is frozen at every temperature. Anharmonicity, the long free paths of sound waves, any electrons' heat and a film's interfaces are left out.", "known_error": "It usually reads low, and it failed its check on changes. For about 35 chalcogenide glasses and films at room temperature, it gave a median of about 0.75 of the measured value, and 0.6 to 1.15 for eight in ten. Most bulk selenides read about 0.7, as did Ge₂Sb₂Te₅, the best-measured film, while one laboratory's films and two Te-rich glasses mostly read high. It followed the changes among bulk Ge–Ga–Se glasses, but among like tellurides it did worse than assuming none. Other temperatures are unchecked, and many such glasses soften or crystallise below 600 K. Those checks were on cells that learned potentials had cooled, and none has tested cells that DFT cooled.", "at_300_k_w_per_m_k": 0.18, "along_x_y_and_z_at_300_k_w_per_m_k": [0.196, 0.173, 0.171], "by_temperature_w_per_m_k": {"100 K": 0.144, "150 K": 0.162, "200 K": 0.171, "250 K": 0.177, "300 K": 0.18, "400 K": 0.184, "500 K": 0.185, "600 K": 0.186}}, "dielectric_response": {"method": "Perturbation theory in r²SCAN+rVV10 by our DFT code, on one shifted k-point, with the ions' part from the harmonic modes at Γ. One soft mode can dominate that part in a cell.", "known_error": "These weren't checked against measurements, and defect levels in a quenched cell's gap can inflate them. In 99 chalcogenide cells the electronic constant was a median 6% above that of a method in VASP, and the static one 9%.", "electronic_dielectric_constant": 6.68, "static_dielectric_constant": 13.8, "mean_born_charges_e": {"S": -1.65, "Sb": 2.69}}, "run_times": ["r²SCAN+rVV10 relaxation, perturbation theory with a field and Allen–Feldman sums in our DFT code (100 atoms): 548 s on 16 vCPUs (Intel Xeon)."]}